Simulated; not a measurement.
{"formula": "Rb10Au4Se", "space_group": "R-3m", "property": "magnetic ground state among collinear orders", "method": {"name": "r²SCAN", "program": "dft", "known_error": "On metals with no moment on V to Ni or in an f shell in our tests, it told rightly whether a magnet has a net moment or is an antiferromagnet in 4 of 7, gave moments to 7 of 18 that have no magnetic order, and made weak magnets' moments several times too large. Its competing phases and elements may have used any of our builds. Put on one zero, their energies agreed within 0.13 meV per atom in nine of ten, but about one magnetic run in fifty ended in another state."}, "notes": ["The moments are spins alone, and a site's is that within a sphere whose radius is about 0.4 of its atom's shortest bond.", "A label such as Rb2 counts that element's sites, in the structure's order.", "The values with spin–orbit coupling rest on a further run, with no atom moved and the spins started along c. All the others leave it out.", "r²SCAN can give a metal moments that are too large, or that the real one lacks, and can choose the wrong order."], "caution": "Some of these results are doubtful; see the notes after them.", "values": {"magnetic_order": "ferromagnetic", "kind_of_order_is_decided_in_this_method": false, "net_moment_μB_per_formula_unit": 2.54, "magnetisation_T": 0.042, "site_moments_μB": {"Rb2": 0.06, "Rb3": 0.05, "Rb5": 0.05, "Au1": 0.08, "Au2": 0.05}, "spin_polarisation_at_fermi_level_percent": -47, "with_spin_orbit": {"net_spin_moment_μB_per_formula_unit": 2.93}, "without_it_on_the_same_k_points": {"net_spin_moment_μB_per_formula_unit": 2.96}, "list_of_orders": [{"order": "parallel spins", "energy_meV_per_magnetic_atom": -0.4}, {"order": "no moments", "energy_meV_per_magnetic_atom": 27}]}, "structure": {"cell": {"a": 5.794, "c": 72.429}, "sites": [["Rb", "6c", 0, 0, 0.0478], ["Rb", "6c", 0, 0, 0.1501], ["Rb", "6c", 0, 0, 0.25], ["Rb", "6c", 0, 0, 0.3481], ["Rb", "6c", 0, 0, 0.4494], ["Au", "6c", 0, 0, 0.2002], ["Au", "6c", 0, 0, 0.3977], ["Se", "3a", 0, 0, 0]], "relaxed_in": "r²SCAN", "starting_structure": "a calculated one from the Alexandria database"}, "ground_state": {"method": "r²SCAN", "program": "dft", "energy_above_hull_meV_per_atom": 45}, "notes_on_the_results": {"notes": ["By their coarse meshes of k-points, the list's energies can be several meV off.", "The polarisation is averaged over about 0.1 eV, and is negative since it favours the minority spin.", "The magnetic order is undecided, since the lowest states are too close to rank with confidence. One of them has a net moment of 0.7 μB per formula unit, and the values are for another.", "No state is clearly lower than this one, of those found from six collinear starts. The list's distances and energies, per Au, are from rougher runs with fewer k-points, on the structure relaxed from parallel spins. With the two compared states relaxed and with the full k-points, the best other state lies 28 meV per Au higher. Most of the moment lies outside the spheres of the atoms that count as magnetic, so these energies aren't couplings between those atoms' spins. One rougher run, whose opposed spins are slight within the atomic spheres, ended 1.0 meV per Au above parallel spins, and isn't counted among the other states. So parallel spins may lead by less or not at all."]}}